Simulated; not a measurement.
{"formula": "Cs2RbPaO4", "space_group": "P2/m", "property": "spin–orbit splittings at the band edges", "method": {"name": "r²SCAN with spin–orbit coupling", "program": "dft", "known_error": "In our tests on 11 semiconductors with no atom heavier than tellurium, r²SCAN's split-off energies were typically 5% under the measured ones (in Carrier and Wei, arXiv:cond-mat/0403409), while its gaps are usually too narrow, and its spin splittings have had only one test against measurement (Sakano et al., arXiv:1205.3005)."}, "notes": ["The bands, and so the gap, were made self-consistent with spin–orbit coupling, with no atom moved.", "The crystal has an inversion, which with time reversal keeps every level twofold, so no band's spins are split.", "Coordinates of k are in the reciprocal axes of the conventional cell.", "The remaining notes are on the crystal's structure and ground state.", "Few compounds of Pa have been made, so a missing competing phase is likelier than usual.", "Where empty 5f levels set the gap, that in r²SCAN can be far narrower than a hybrid functional's, and we haven't tested it against measurement.", "With spin–orbit coupling a gap in r²SCAN is usually too narrow, so it needn't be nearer the real one than the gap without."], "values": {"r²SCAN_gap_without_the_coupling_eV": 2.51, "r²SCAN_gap_with_the_coupling_eV": 2.39, "valence_top_at": "Γ", "conduction_bottom_at": "zone-boundary point k = (0.5, 0.5, −0.5)", "valence_spin_splitting_meV": 0, "valence_spin_splitting_coefficient_α_eV_Å": 0, "conduction_spin_splitting_meV": 0, "conduction_spin_splitting_coefficient_α_eV_Å": 0}, "structure": {"cell": {"a": 7.02, "b": 3.703, "c": 7.319, "beta": 112.69}, "sites": [["Cs", "1a", 0, 0, 0], ["Cs", "1e", 0.5, 0.5, 0], ["Rb", "1f", 0, 0.5, 0.5], ["Pa", "1g", 0.5, 0, 0.5], ["O", "2m", 0.3233, 0, 0.6634], ["O", "2n", 0.3147, 0.5, 0.3199]], "relaxed_in": "r²SCAN", "starting_structure": "a calculated one from the Alexandria database"}, "ground_state": {"method": "r²SCAN", "program": "dft", "energy_above_hull_meV_per_atom": 7, "magnetic_order": "none"}, "notes_on_the_results": {"notes": ["Without the coupling, neither edge is a threefold level that lies clear of the other bands, so no split-off energy is given."]}, "run_times": {"this_property": ["r²SCAN+SOC single point with band energies (8 atoms, 54 k-points, with a search for the band edges over many further k-points): 12 s on 16 vCPUs (Intel Xeon)."]}}